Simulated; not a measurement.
{"formula": "Y6NiIn2", "space_group": "P-62m", "property": "electric field gradients and quadrupole couplings", "method": {"name": "r²SCAN", "program": "our DFT code", "known_error": "In our tests on 74 crystals, none a known magnet or with a U, 83 quadrupole couplings lay typically 10% from the measured ones, but small ones can be far off, and in four salts with nearly degenerate d orbitals Fe's Mössbauer splittings were mostly 1.6 to 3 times too large."}, "notes": ["The gradients are for atoms at rest. Vzz is the tensor's principal value of largest size. A coupling is the size of eQVzz/h, for the isotope's tabulated quadrupole moment Q (Stone, IAEA, INDC(NDS)-0833, 2021). A site's number counts its element's sites in the structure's order.", "Spin–orbit coupling is left out, which can move the gradients at and beside In. In our tests it moved some heavy elements' by next to nothing, and Bi's in Bi₂Se₃ by over half.", "The gradient at Ni is less sure than the known error says. In our repeats of gradients over 0.3 × 10²¹ V/m² that passed our other checks, our DFT code's and VASP's sizes differed by over a quarter at 17 of 48 sites of Ni and 12 of 44 of Ir, against 4% of all others.", "The gradients are those of the magnetic state, whose order, uneven filling of the orbitals or slight distortion can give a site a gradient or an asymmetry that the structure's symmetry forbids. Where it makes a site's atoms differ, the largest is given. An NQR line leaves out the hyperfine field of that order, which would split it.", "The remaining notes are on the crystal's structure and ground state.", "r²SCAN can give a metal moments that are too large, or that the real one lacks, and can choose the wrong order."], "caution": "Some of these results are doubtful; see the notes after them.", "structure": {"cell": {"a": 8.721, "c": 3.792}, "sites": [["Y", "3f", 0.4032, 0, 0], ["Y", "3g", 0.7629, 0, 0.5], ["Ni", "1a", 0, 0, 0], ["In", "2d", "1/3", "2/3", 0.5]], "relaxed_in": "r²SCAN", "starting_structure": "a calculated one from the Alexandria database"}, "values": {"sites": {"Y1": {"Vzz_1e21_V_per_m2": -4.17, "asymmetry": 0.04}, "Y2": {"Vzz_1e21_V_per_m2": -1.61, "asymmetry": 0.58}, "Ni": {"Vzz_1e21_V_per_m2": 8.14, "asymmetry": 0.0, "isotope": "61Ni", "quadrupole_coupling_size_MHz": 31.9, "highest_NQR_line_MHz": 15.9}, "In": {"Vzz_1e21_V_per_m2": 17.7, "asymmetry": 0.0, "Vzz_axis": "along c", "isotope": "115In", "quadrupole_coupling_size_MHz": 330, "highest_NQR_line_MHz": 55.1}}}, "ground_state": {"method": "r²SCAN", "program": "our DFT code", "energy_above_hull_meV_per_atom": 16, "magnetic_order": "ferromagnetic"}, "notes_on_the_results": {"notes": ["By Löwdin's projections, In's p orbital along the axis of Vzz holds 0.72 electrons, and the two across it 1.00 each on average. These counts move charge from anions to cations, so they compare only between sites with like neighbours, and to about 0.03 electron. In our tests such counts followed large changes of a gradient, but not always those of about 10%.", "At Y1, Y2 and Ni, a coarser mesh of k-points may change the gradient by up to a quarter, or by 0.04 × 10²¹ V/m² where it is small."]}, "run_times": {"this_property": ["Our DFT code, r²SCAN single point with electric field gradients, 2 runs (9 atoms, spin-polarised): 80 s (1,088 k-points) and 1.9 min (2,200 k-points) on 16 vCPUs (AMD EPYC).", "Our DFT code, r²SCAN single point (9 atoms, 468 k-points, spin-polarised): 3.2 min on 4 vCPUs (AMD EPYC).", "Together these used 64 vCPU-minutes."]}}